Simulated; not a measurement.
{"material": "amorphous Sn₅₆Mg₂₃Zn₁₆W₅ oxide", "nominal_atomic_percent": {"Mg": 8.65, "O": 62.41, "Sn": 21.05, "W": 1.88, "Zn": 6.02}, "how_its_cells_were_made": "The learned potential PET-MAD-S 1.6 cooled 6 melts of about 100 atoms (starting temperature 3200 to 4100 K) at 70 to 89 K/ps, with its pressure corrected to DFT's, to 45% of their starting temperature, and then to 300 K in a few ps. VASP, in r²SCAN+rVV10 without spin, then relaxed each glass's atoms and volume at 0 K. Springs kept the hot anions from pairing. So fast a quench leaves more disorder than a real glass has, and the composition may really crystallise or unmix.", "cell": "Number 4 of 6. One cell's values scatter about the glass's.", "atoms_in_the_cell": {"Mg": 9, "O": 63, "Sn": 21, "W": 2, "Zn": 6}, "structure": {"method": "A learned potential's quench, last relaxed in r²SCAN+rVV10 by our DFT code.", "cubic_cell_side_angstrom": 10.84, "positions_angstrom": {"Mg": [[4.92, 7.95, 2.06], [10.48, 0.41, 9.19], [7.01, 3.57, 5.39], [4.26, 5.1, 7.37], [0.63, 5.0, 10.36], [7.94, 4.54, 10.37], [4.32, 8.37, 7.19], [6.77, 10.4, 2.47], [9.41, 6.11, 5.12]], "O": [[4.3, 5.6, 2.02], [0.76, 0.7, 7.66], [0.34, 4.49, 1.46], [1.18, 3.41, 9.28], [2.71, 4.03, 6.57], [10.25, 8.57, 7.9], [4.98, 1.13, 4.89], [2.37, 5.82, 0.3], [6.09, 4.26, 0.66], [6.91, 5.7, 9.08], [7.67, 3.44, 3.37], [6.12, 1.5, 1.48], [10.81, 3.21, 6.6], [8.91, 3.34, 8.92], [4.07, 3.9, 9.1], [2.83, 6.98, 6.4], [4.86, 10.07, 2.39], [5.2, 3.85, 4.35], [6.41, 10.5, 10.72], [0.61, 1.03, 0.0], [9.65, 5.69, 9.57], [5.43, 3.39, 6.89], [6.86, 8.54, 3.11], [1.57, 8.51, 0.87], [8.3, 4.86, 6.34], [4.21, 8.69, 0.24], [10.72, 9.62, 10.25], [6.05, 0.62, 7.85], [4.32, 6.44, 9.58], [2.54, 0.06, 1.31], [0.02, 10.18, 2.47], [10.37, 2.21, 3.3], [8.47, 0.28, 1.6], [5.51, 9.41, 5.68], [8.64, 2.79, 0.74], [5.63, 8.74, 8.58], [9.61, 7.71, 0.97], [2.65, 8.6, 8.4], [2.34, 3.96, 3.89], [3.85, 1.21, 10.07], [10.76, 6.0, 6.78], [10.23, 10.6, 5.14], [8.51, 0.59, 9.53], [1.91, 1.8, 5.26], [0.53, 8.2, 5.57], [8.39, 5.32, 1.44], [7.77, 1.93, 6.11], [3.45, 1.57, 7.31], [0.95, 6.92, 9.4], [6.6, 2.32, 9.78], [2.57, 9.73, 4.93], [6.88, 6.05, 3.69], [9.49, 7.44, 3.61], [8.06, 10.11, 6.99], [6.43, 7.25, 0.95], [7.64, 0.03, 4.13], [3.08, 3.4, 1.06], [4.3, 7.69, 3.92], [5.46, 6.65, 6.52], [7.99, 8.33, 9.55], [10.27, 4.71, 4.08], [8.07, 7.55, 5.88], [1.68, 6.75, 3.08]], "Sn": [[4.45, 10.71, 0.55], [2.41, 7.77, 4.61], [9.88, 7.75, 9.82], [9.47, 8.99, 6.06], [6.15, 7.33, 9.87], [9.43, 0.48, 3.44], [6.62, 0.34, 5.85], [6.04, 4.49, 2.66], [1.14, 7.51, 7.42], [4.25, 4.74, 0.04], [7.16, 10.03, 8.83], [9.42, 3.91, 2.41], [9.77, 4.59, 7.73], [8.05, 7.15, 2.21], [2.72, 7.66, 10.21], [4.91, 2.17, 8.54], [3.9, 2.76, 5.46], [2.25, 4.94, 2.2], [6.16, 7.63, 4.84], [0.67, 3.29, 4.71], [1.67, 2.51, 7.56]], "W": [[7.49, 1.45, 0.33], [0.89, 10.26, 0.91]], "Zn": [[2.14, 2.27, 10.68], [8.02, 2.03, 7.96], [1.28, 0.0, 5.87], [7.17, 6.14, 7.24], [0.1, 7.48, 2.34], [4.19, 10.35, 4.19]]}}, "density": {"method": "The volume that VASP's r²SCAN+rVV10 gave after the learned potential's quench.", "known_error": "It was 4% from the measured density (root mean square) in 45 oxide glasses and dense films.", "g_per_cm3": 5.84}, "thermal_conductivity": {"method": "Calculated by the harmonic theory of Allen and Feldman, in r²SCAN+rVV10 without spin, by our plane-wave PAW DFT code. That relaxed the cell's atoms again at its volume, to 0.003 eV/Å, and found its force constants by perturbation theory, at 500 eV and Γ. They were interpolated to 4×4×4 wavevectors, with the long-ranged forces of the Born charges. A mode's diffusivity sums its couplings to the others by the heat flux, and we gave that sum's delta function a Gaussian's standard deviation of 1.1 meV, which is four spacings of the lower half of the modes. The modes have Bose–Einstein statistics, and the structure is frozen at every temperature. Anharmonicity, the long free paths of sound waves, any electrons' heat and a film's interfaces are left out.", "known_error": "It usually reads low, and it failed its check on films. For about 55 bulk oxide glasses at room temperature, it gave a median 0.8 of the measured value, and 0.65 to 1.1 for eight in ten. About a quarter of those were measured as diffusivities, which we multiplied by our own heat capacities. For 19 oxide and nitride films the median was 0.8 too, but that range was 0.5 to 1.6, and it predicted the changes between one laboratory's films no better than assuming none. In–Zn and In–Ga–Zn oxides read 0.45 to 0.75, and no oxide of Hf or Zr could be checked. Other temperatures are nearly unchecked, and the cold values can be much lower still, as Si₃N₄'s was at 100 K.", "at_300_k_w_per_m_k": 0.782, "along_x_y_and_z_at_300_k_w_per_m_k": [0.832, 0.711, 0.802], "by_temperature_w_per_m_k": {"100 K": 0.416, "150 K": 0.559, "200 K": 0.659, "250 K": 0.731, "300 K": 0.782, "400 K": 0.845, "500 K": 0.88, "600 K": 0.901}}, "dielectric_response": {"method": "Perturbation theory in r²SCAN+rVV10 by our DFT code, on a shifted 2×2×2 mesh, with the ions' part from the harmonic modes at Γ. One soft mode can dominate that part in a cell.", "known_error": "These weren't themselves checked against measurements. In 356 oxide cells both constants were a median 2% above those of a method in VASP, whose static constant erred by about 25% against measured oxides. That one was 1.6 to 1.8 times too high for five of nine films with much La or Zr, and only 0.4 to 0.6 of the four highest measured constants, those of Nb₂O₅, SrTa₂O₆, LaLuO₃ and a bismuth borate.", "electronic_dielectric_constant": 3.91, "static_dielectric_constant": 12.9, "mean_born_charges_e": {"Mg": 2.14, "O": -2.03, "Sn": 4.02, "W": 5.6, "Zn": 2.14}}, "run_times": ["r²SCAN+rVV10 relaxation, perturbation theory with a field and Allen–Feldman sums in our DFT code (101 atoms): 539 s on 16 vCPUs (AMD EPYC)."]}